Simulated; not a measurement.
{"material": "amorphous Co₆₂Zr₁₇Fe₁₄Ni₇", "nominal_atomic_percent": {"Co": 62.0, "Fe": 14.0, "Ni": 7.0, "Zr": 17.0}, "how_its_cells_were_made": "The learned potential PET-OMat-S 1.0 cooled 4 melts of about 100 atoms (starting temperature 1600 to 1900 K) at 13 to 15 K/ps, with its pressure corrected to DFT's, to 45% of their starting temperature, and then to 300 K in a few ps. VASP, in r²SCAN at one k-point, with collinear spin from a ferromagnetic start, then relaxed each glass's atoms and volume at 0 K. So fast a quench leaves more disorder than a real glass has, and the composition may really crystallise or unmix.", "cell": "Number 4 of 4. One cell's values scatter about the glass's.", "atoms_in_the_cell": {"Co": 62, "Fe": 14, "Ni": 7, "Zr": 17}, "structure": {"method": "A learned potential's quench, relaxed in r²SCAN by VASP.", "cubic_cell_side_angstrom": 10.893, "positions_angstrom": {"Co": [[3.44, 8.46, 6.46], [8.89, 4.88, 9.66], [3.36, 5.25, 10.04], [8.83, 10.51, 5.97], [7.82, 10.66, 1.09], [3.03, 10.81, 7.16], [5.17, 7.61, 7.94], [3.71, 2.43, 4.18], [2.09, 4.2, 4.19], [3.12, 6.2, 5.14], [2.41, 2.11, 7.75], [1.51, 0.91, 0.75], [5.28, 5.85, 6.34], [6.59, 10.38, 5.09], [9.28, 8.75, 1.67], [1.46, 10.7, 3.32], [8.87, 10.08, 8.25], [10.31, 4.83, 7.85], [5.21, 10.0, 6.84], [9.41, 7.14, 8.67], [3.19, 0.88, 2.64], [10.73, 0.73, 4.71], [0.79, 6.81, 8.09], [2.69, 7.41, 9.34], [0.41, 2.99, 6.43], [7.13, 7.3, 9.37], [7.25, 6.03, 5.12], [3.22, 6.05, 7.52], [10.18, 0.67, 10.11], [6.99, 6.15, 2.45], [1.14, 5.24, 6.21], [5.47, 5.5, 8.95], [1.37, 7.57, 6.03], [0.81, 9.22, 1.72], [5.89, 1.63, 4.5], [2.59, 2.77, 10.0], [5.71, 10.01, 10.84], [4.85, 7.53, 10.39], [1.79, 4.37, 8.3], [2.04, 1.42, 5.43], [4.0, 9.44, 8.9], [6.66, 3.9, 1.63], [8.33, 9.17, 10.29], [1.75, 9.13, 8.08], [6.94, 5.4, 10.8], [7.01, 0.69, 7.19], [9.94, 6.51, 6.11], [0.32, 2.86, 0.74], [6.47, 9.5, 8.73], [4.4, 1.65, 6.37], [2.4, 6.99, 0.76], [4.93, 3.5, 10.75], [9.78, 2.95, 2.67], [6.29, 1.52, 0.41], [2.09, 0.39, 9.45], [8.29, 10.47, 3.59], [8.81, 4.45, 5.94], [7.79, 4.13, 3.64], [2.88, 5.98, 2.71], [4.2, 3.67, 8.35], [0.76, 6.34, 4.1], [7.5, 8.3, 3.27]], "Fe": [[8.99, 6.91, 0.2], [3.23, 3.87, 6.2], [7.64, 0.57, 9.63], [9.15, 6.35, 3.66], [0.35, 2.66, 9.25], [5.14, 2.33, 2.28], [4.74, 7.79, 2.02], [4.83, 5.66, 1.06], [1.08, 2.27, 3.28], [9.16, 4.99, 1.6], [7.69, 5.58, 7.72], [0.12, 7.04, 1.88], [6.8, 8.04, 0.93], [10.54, 4.24, 4.46]], "Ni": [[0.63, 4.72, 2.29], [7.52, 1.74, 2.54], [3.92, 1.18, 0.44], [10.47, 8.74, 7.07], [1.51, 9.9, 5.6], [6.76, 3.32, 9.2], [3.86, 10.56, 4.81]], "Zr": [[5.0, 4.76, 3.8], [7.77, 8.21, 6.6], [4.93, 1.14, 8.93], [2.83, 3.6, 1.55], [2.53, 8.42, 3.55], [8.56, 1.97, 4.9], [8.63, 2.7, 0.22], [6.23, 3.48, 6.54], [0.53, 5.38, 10.45], [8.87, 2.54, 7.95], [0.22, 0.38, 7.43], [5.56, 10.43, 2.6], [5.33, 7.96, 4.71], [10.28, 8.86, 4.34], [10.13, 0.48, 2.02], [0.1, 8.85, 10.09], [3.11, 9.57, 0.5]]}}, "density": {"method": "The volume that VASP's r²SCAN gave after the learned potential's quench.", "known_error": "Against 31 measured amorphous metals it was 3% high on average, and its root-mean-square error in a change was 9%.", "g_per_cm3": 8.22}}